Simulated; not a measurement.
{"material": "amorphous Ge₂₇Se₇₃", "family": "selector and phase-change alloys", "design": {"base": "Se", "second": "Ge", "second_percent": 27, "third": null, "third_percent": 0, "fourth": null, "fourth_percent": 0}, "nominal_atomic_percent": {"Ge": 27.0, "Se": 73.0}, "method": "One cell of this glass, which learned potentials quenched from the melt and DFT then relaxed. One cell's values scatter about the glass's. The melts were cooled under a load, which was chosen to bring six trial glasses near their measured densities. So fast a quench leaves more disorder than a real glass has, and the composition may really crystallise or unmix. VASP then calculated the cells in r²SCAN+rVV10 at one k-point, without spin. A cell counts as relaxed if no force is over 0.15 eV/Å. A learned potential proposes how the ions follow a strain or a field, and directions in which it slides are pinned. That can leave one cell's modulus a fifth too high. The moduli are Voigt's averages, an upper bound. Neighbours are counted within 0.4 Å of the sum of their covalent radii but not across four-membered rings, and their means are over the atoms. The mean bond length averages each kind of bond's median. The formation energy is from the elements' crystals and molecules, whose runs had their own cutoff and k-meshes, with no correction. The electrons' responses are plain r²SCAN's. The spectrum is of independent electrons on a finer mesh, with the empty bands raised by HSE06's shift. Tauc's line is fitted where α is 100,000 to 400,000 per cm. The index is at 1550 nm, from that spectrum alone. The index leaves out the defects' absorption, below the Tauc gap or under 0.25 eV in r²SCAN. A nearly gapless cell's index can be a fifth from the others'.", "check_against_measurements": {"summary": "Against measurements on chalcogenide films and glasses, this method's mean error, and its root-mean-square error in a change, were: density 3% low and 4% (32 cases, and 1 with no value); Young's modulus 14% low and 20% (32 cases); index 7% high and 11% (18 cases); dielectric constant κ 4% high and 24% (8 cases, and 2 with no value); Tauc gap 22% low and 29% (27 cases). Over amorphous materials of all sorts, they were 1% high and 2% for 50 bond lengths, and 1% high and 13% for 53 coordination numbers. Between like materials the Tauc gap did no better than predicting no change. There were too few cases to judge dielectric constant κ. No formation energy or thermal conductivity was compared.", "properties": {"density": {"bar": "met", "least_change_taken_as_resolved": "10%"}, "Young's modulus": {"bar": "missed, with an error in a change of 20%, against a bar of 13% and 44% for predicting no change", "least_change_taken_as_resolved": "22%"}, "refractive index": {"bar": "missed, with an error in a change of 11%, against a bar of 3.5% and 22% for predicting no change", "least_change_taken_as_resolved": "13%"}, "mean bond length": {"bar": "missed, with an error in a change of 2.7% among films, against a bar of 2% and 22% for predicting no change", "least_change_taken_as_resolved": "4%"}, "mean coordination number": {"bar": "missed, with an error in a change of 13% (15% among films), against a bar of 10% and 69% for predicting no change", "least_change_taken_as_resolved": "17%"}}, "failed": {"Tauc gap, between like materials": "an error in a change of 29%, against a bar of 9% and 24% for predicting no change"}}, "atoms_in_the_cell": {"Ge": 27, "Se": 73}, "density_g_per_cm3": 4.05, "youngs_modulus_gpa": 13.702, "mean_coordination": 2.54, "mean_bond_length_angstrom": 2.374, "formation_energy_ev_per_atom": -0.165, "static_dielectric_constant": 7.193, "refractive_index": 2.384, "tauc_gap_ev": 1.768, "bulk_modulus_gpa": 11.578, "shear_modulus_gpa": 5.259, "electronic_dielectric_constant": 5.618, "hse06_gap_between_levels_at_gamma_ev": 2.188, "failures": [], "structure_from_the_learned_potential": {"cubic_cell_side_angstrom": 14.705, "positions_angstrom": {"Ge": [[1.974, 9.501, 0.983], [12.136, 7.678, 12.402], [0.628, 11.548, 6.236], [5.957, 4.706, 4.227], [7.319, 13.111, 2.69], [3.867, 7.187, 14.075], [13.391, 13.413, 4.868], [7.041, 10.132, 10.767], [9.273, 6.962, 14.451], [0.755, 5.018, 3.472], [8.92, 10.201, 7.765], [6.721, 14.059, 10.622], [9.915, 12.898, 5.366], [12.873, 11.109, 11.497], [6.037, 5.391, 0.628], [8.62, 6.039, 4.915], [0.911, 0.936, 14.218], [3.712, 0.472, 8.716], [14.324, 8.113, 9.915], [11.26, 1.682, 4.535], [11.873, 5.007, 3.551], [2.12, 9.088, 7.323], [9.228, 1.611, 11.752], [1.998, 1.937, 10.774], [14.595, 12.139, 14.453], [12.043, 14.299, 13.108], [3.092, 6.025, 5.795]], "Se": [[4.891, 0.915, 3.474], [11.554, 6.295, 14.246], [7.128, 2.629, 12.204], [4.061, 8.099, 6.406], [8.612, 7.104, 12.182], [5.028, 12.61, 2.283], [9.284, 6.652, 7.113], [2.612, 6.45, 3.541], [6.59, 7.002, 4.139], [10.263, 6.736, 3.359], [11.488, 9.887, 12.988], [2.581, 11.409, 7.572], [1.722, 13.541, 0.333], [0.125, 9.208, 6.064], [10.292, 8.689, 6.566], [14.486, 7.625, 12.219], [2.702, 0.474, 6.538], [6.614, 10.507, 7.202], [9.853, 0.499, 6.0], [13.658, 6.539, 3.596], [0.24, 3.276, 9.87], [8.683, 12.55, 0.784], [6.604, 8.335, 12.3], [4.083, 14.017, 5.051], [0.352, 11.657, 12.209], [14.434, 10.201, 1.092], [7.714, 10.509, 0.25], [5.665, 9.342, 9.018], [8.838, 0.168, 9.918], [2.904, 9.962, 3.168], [8.029, 3.764, 4.908], [8.335, 4.932, 0.64], [13.367, 1.632, 9.161], [10.735, 3.377, 11.241], [1.109, 5.343, 6.904], [10.162, 12.198, 7.594], [5.529, 7.676, 0.993], [6.597, 12.105, 11.999], [13.49, 0.958, 4.254], [10.265, 2.049, 2.413], [9.065, 8.824, 1.291], [11.634, 13.102, 11.089], [12.471, 13.009, 0.325], [11.48, 3.816, 5.577], [13.66, 12.929, 7.174], [0.612, 4.083, 1.288], [12.097, 3.394, 1.786], [7.225, 0.694, 3.397], [5.04, 3.895, 2.172], [0.768, 3.578, 5.365], [1.886, 7.804, 9.296], [4.571, 4.208, 6.068], [2.474, 2.302, 13.082], [11.445, 2.911, 9.055], [9.996, 0.621, 13.77], [13.279, 10.184, 9.342], [7.979, 11.781, 4.565], [13.741, 1.252, 12.817], [5.613, 13.784, 8.531], [1.069, 1.797, 1.714], [9.273, 9.93, 10.079], [4.727, 5.116, 13.329], [3.412, 10.576, 14.078], [11.583, 12.264, 3.845], [3.972, 2.644, 9.622], [0.719, 12.524, 4.078], [3.515, 8.91, 12.433], [5.894, 0.65, 12.44], [5.141, 10.274, 2.679], [11.163, 7.01, 10.271], [1.74, 7.193, 0.418], [1.95, 14.374, 10.125], [13.039, 6.348, 9.021]]}}, "structure_relaxed_by_dft": {"cubic_cell_side_angstrom": 14.686, "positions_angstrom": {"Ge": [[1.972, 9.517, 1.053], [12.162, 7.58, 12.424], [0.617, 11.492, 6.293], [5.964, 4.715, 4.176], [7.328, 13.109, 2.601], [3.807, 7.182, 14.053], [13.304, 13.439, 5.041], [7.025, 10.175, 10.761], [9.264, 6.909, 14.422], [0.765, 5.039, 3.449], [8.89, 10.235, 7.739], [6.788, 14.144, 10.548], [9.751, 13.079, 5.443], [12.822, 11.017, 11.513], [5.987, 5.385, 0.59], [8.625, 6.11, 4.853], [0.826, 0.943, 14.159], [3.83, 0.396, 8.64], [14.352, 8.045, 9.915], [11.249, 1.766, 4.715], [11.851, 5.066, 3.555], [2.184, 9.032, 7.334], [9.241, 1.715, 11.824], [1.957, 1.641, 10.701], [14.589, 12.128, 14.441], [11.985, 14.238, 13.046], [3.128, 5.989, 5.793]], "Se": [[4.861, 0.891, 3.443], [11.537, 6.161, 14.229], [7.106, 2.717, 12.169], [4.122, 8.062, 6.397], [8.567, 7.095, 12.163], [5.099, 12.52, 2.049], [9.299, 6.74, 7.05], [2.628, 6.478, 3.545], [6.564, 7.033, 4.111], [10.252, 6.806, 3.276], [11.465, 9.775, 13.008], [2.621, 11.359, 7.57], [1.726, 13.568, 0.275], [0.184, 9.141, 6.078], [10.312, 8.781, 6.514], [14.512, 7.593, 12.24], [2.752, 0.348, 6.491], [6.574, 10.468, 7.211], [9.713, 0.677, 6.137], [13.666, 6.572, 3.594], [0.369, 2.481, 9.082], [8.872, 12.469, 0.863], [6.623, 8.422, 12.384], [4.166, 13.917, 5.002], [0.315, 11.624, 12.189], [14.403, 10.231, 1.149], [7.905, 10.564, 14.616], [5.639, 9.326, 9.044], [8.935, 0.292, 9.958], [2.881, 10.083, 3.23], [8.071, 3.819, 4.81], [8.294, 4.901, 0.631], [12.994, 1.341, 9.115], [10.764, 3.477, 11.341], [1.126, 5.365, 6.914], [9.965, 12.338, 7.661], [5.463, 7.667, 0.989], [6.57, 12.197, 11.925], [13.497, 1.071, 4.833], [10.401, 1.934, 2.52], [8.937, 8.79, 1.207], [11.443, 12.928, 11.13], [12.481, 13.04, 0.329], [11.424, 3.97, 5.628], [13.578, 12.756, 7.304], [0.626, 4.102, 1.252], [12.151, 3.381, 1.874], [7.209, 0.768, 3.121], [5.023, 3.875, 2.148], [0.792, 3.611, 5.353], [1.945, 7.72, 9.294], [4.62, 4.183, 6.042], [2.307, 2.349, 12.954], [11.342, 2.989, 9.119], [10.018, 0.664, 13.804], [13.262, 10.099, 9.356], [7.809, 11.962, 4.653], [13.763, 1.081, 12.559], [5.872, 13.946, 8.345], [0.83, 1.772, 1.682], [9.246, 9.903, 10.048], [4.634, 5.096, 13.29], [3.5, 10.541, 14.192], [11.445, 12.484, 3.911], [3.795, 2.625, 9.508], [0.619, 12.544, 4.157], [3.447, 8.967, 12.456], [5.839, 0.757, 12.31], [5.147, 10.287, 2.837], [11.21, 6.962, 10.282], [1.688, 7.222, 0.464], [2.427, 14.039, 10.275], [13.078, 6.258, 9.042]]}}, "run_times": ["melt and quench on a learned NEP in LAMMPS, and an anneal on PET-MAD-S 1.6, 6 runs (100 atoms): 756 to 810 s each on 4 vCPUs (AMD EPYC, Intel Xeon).", "r²SCAN+rVV10 relaxation in VASP, 6 runs (100 atoms): 324 to 1,187 s each on 16 vCPUs (AMD EPYC, Intel Xeon).", "r²SCAN response to a field in VASP, 4 runs (100 atoms): 1,143 to 2,182 s each on 16 vCPUs (AMD EPYC, Intel Xeon).", "r²SCAN+rVV10 force constants in VASP, 4 runs (100 atoms): 451 to 739 s each on 16 vCPUs (AMD EPYC, Intel Xeon).", "r²SCAN+rVV10 elastic constants in VASP, 6 runs (100 atoms): 774 to 1,617 s each on 16 vCPUs (AMD EPYC, Intel Xeon).", "HSE06 levels in VASP, 4 runs (100 atoms): 149 to 304 s each on 16 vCPUs (AMD EPYC, Intel Xeon).", "r²SCAN optical spectrum in VASP, 4 runs (100 atoms): 479 to 614 s each on 16 vCPUs (AMD EPYC, Intel Xeon)."]}